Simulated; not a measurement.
{"material": "amorphous SiO₂/largely crystalline HfO₂ with an oxide layer of 50% Ca and 50% Ga", "family": "dipole layers between amorphous silica and largely crystalline hafnia", "design": {"dopant": "Ca", "codopant": "Ga", "share": 50}, "added_cations_1e14_per_cm2": {"Ca": 3.63, "Ga": 3.63}, "method": "Learned potentials made this structure. NEP89 quenched the two films, and PET-MAD relaxed them, and then, with every mass set to 25 u, melted the middle of the stack at 5000 K, held it at 3200 K for 4.5 ps, cooled it to 1400 K in 9 ps and then to 100 K, and relaxed it. r²SCAN at 500 eV (PAW, Γ point, dipole correction) then relaxed it for up to 12 steps, towards 0.12 eV/Å. Atoms tagged 0 stayed where the potentials put them, and those tagged 2 moved as one body. The undoped stacks' and crystalline oxides' values were calculated beforehand in the DFT code, with the same PAW files. A threshold shift is the vacuum step of a blank, which is the same stack with a layer of HfO₂, less this stack's.", "check_against_measurements": "This method missed its check: for six elements, differences between mean shifts were 0.32 V off, where 0.25 was allowed and predicting no change gives 0.44. That supports a large change's direction, and not its size. The other quantities are unchecked. No measured shift was compared for Ca. No measured shift was compared for Ga.", "limits": "There is no silicon channel, gate metal or fixed charge, and the layer was put at the interface by hand. The potentials have no explicit long-range electrostatics. PET-MAD's energies favour large dipoles more than r²SCAN's do, so it probably exaggerates differences between layers. The slab's free faces can set its gap. The melt's height is fixed by an assumed volume for each oxide, which the added thickness mostly repeats.", "note": "This is one small glass. Its step scatters from glass to glass by 0.6 to 1.2 V, depending on the layer, so only the mean of many is a prediction. A state's shares are as the DFT code divides it among the atoms, and another division would give other shares.", "zero_of_the_shifts": "The blank only adds HfO₂ to HfO₂, which should shift nothing, yet its vacuum step lies 0.26 ± 0.05 V from that of the stack with no layer, for an unknown cause. So the zero of these shifts is unsure by about that much, and those from the blank were mostly more negative than the measured ones.", "threshold_shift_of_all_cells_V": {"mean": -0.454, "standard_error": 0.081, "cells": 127, "mean_from_the_stack_with_no_layer": -0.193}, "r2SCAN": {"vacuum_step_hafnia_less_silica_eV": -0.383, "slab_gap_eV": 3.567, "highest_filled_state_shares": {"O": 0.95, "Si": 0.0, "Hf": 0.03, "Ca": 0.01, "Ga": 0.01}, "lowest_empty_state_shares": {"O": 0.58, "Si": 0.18, "Hf": 0.02, "Ca": 0.03, "Ga": 0.2}, "threshold_shift_V": -0.593, "largest_force_left_eV_per_angstrom": 0.095, "dopants": {"Ca": {"effective_coordination_number": 5.3, "oxygen_bond_angstrom": 2.328, "share_of_its_oxygens_on_Si": 0.32, "share_of_its_oxygens_on_Hf": 0.68}, "Ga": {"effective_coordination_number": 3.99, "oxygen_bond_angstrom": 1.866, "share_of_its_oxygens_on_Si": 0.33, "share_of_its_oxygens_on_Hf": 0.6}}, "Si_O_Si_bridges": 43, "oxygens_on_one_Si": 10, "O_O_bonds": 0}, "structure_from_the_learned_potentials": {"cell_angstrom": [10.5, 10.5, 29.0], "elements": "O O O O O O Si O Si Si Si O O O O O Si Si Si O O O O O O Si Si Si O O O Si O O O O Si O O O O Si O O O O Si Si O O Si Si O O Si O O O O O Si Si Si Si O O O Si O O O Si O O Hf O O Hf O Hf O O O Hf O Hf O O O O Hf O Hf Hf Hf Hf O O O O O O Hf O O O Hf O Hf O O O O Hf O O Hf Hf O O O Hf O O Hf O Hf O O O Hf Hf O O O Hf Hf O O O O Hf O O O O Ca O O Ca Ga O Ga O O O O Ca Ga Ca Ga O", "tags": "101110011011010001010010011000100001011110010000100011110011111001010101211122122221221112212111211211222111121122221212211221122111221221112221111111111111111111", "positions_angstrom": [[7.938, 2.745, 9.816], [5.072, 6.774, 6.643], [5.1, 6.747, 10.142], [8.217, 4.217, 11.799], [3.006, 6.287, 11.392], [7.881, 7.636, 6.306], [1.552, 8.604, 6.648], [7.36, 7.586, 11.094], [3.952, 5.661, 10.018], [4.148, 9.952, 6.481], [8.222, 10.481, 11.83], [3.217, 6.78, 14.83], [2.979, 3.093, 6.55], [3.356, 2.516, 12.348], [3.766, 5.393, 8.373], [9.77, 1.144, 8.738], [4.413, 2.364, 6.782], [6.86, 7.928, 12.656], [8.202, 1.289, 9.142], [4.315, 4.207, 10.594], [1.189, 4.68, 8.132], [5.832, 3.13, 6.474], [1.719, 0.411, 12.267], [2.469, 7.542, 7.513], [9.342, 5.638, 5.585], [1.355, 6.728, 11.585], [3.282, 0.881, 12.08], [9.357, 4.074, 6.032], [6.7, 7.83, 8.497], [0.802, 9.751, 7.512], [1.023, 6.664, 9.992], [0.252, 5.694, 8.993], [4.373, 0.968, 5.934], [9.897, 6.681, 7.993], [2.63, 5.498, 6.05], [7.271, 5.401, 9.593], [3.447, 0.871, 8.935], [8.192, 1.496, 12.382], [0.733, 9.824, 10.046], [5.999, 2.878, 12.126], [1.392, 8.301, 12.044], [7.42, 2.819, 6.754], [1.883, 1.278, 8.752], [4.477, 4.778, 13.194], [0.444, 3.66, 5.944], [4.423, 2.023, 8.37], [1.805, 4.212, 6.675], [0.62, 0.262, 8.751], [7.183, 9.575, 12.677], [3.784, 10.035, 8.073], [9.432, 7.019, 6.452], [6.34, 7.835, 6.92], [4.195, 0.241, 13.223], [9.804, 4.719, 9.849], [6.675, 6.903, 9.822], [0.572, 5.836, 12.594], [8.34, 2.939, 5.346], [7.462, 1.465, 7.687], [5.243, 7.805, 12.761], [3.728, 0.623, 10.526], [4.549, 3.562, 12.053], [8.301, 4.283, 10.159], [2.553, 5.994, 16.106], [3.541, 6.37, 7.098], [8.438, 3.956, 7.43], [7.844, 0.126, 10.214], [2.795, 9.296, 5.776], [7.551, 2.947, 12.62], [5.598, 9.187, 6.356], [9.723, 9.921, 12.107], [0.24, 7.899, 5.909], [0.765, 9.742, 11.65], [7.787, 3.034, 21.636], [3.611, 3.058, 18.051], [2.35, 6.511, 19.544], [3.705, 9.919, 18.295], [7.786, 10.035, 21.637], [3.948, 1.28, 22.134], [8.362, 5.006, 15.998], [1.283, 6.529, 23.229], [7.83, 1.282, 23.594], [10.315, 6.531, 21.835], [10.314, 3.031, 21.837], [7.554, 3.057, 19.508], [2.578, 4.78, 23.605], [1.283, 3.029, 23.229], [3.869, 7.932, 19.912], [3.468, 6.29, 17.567], [8.924, 1.332, 20.002], [7.83, 4.782, 23.592], [6.537, 3.029, 23.223], [8.896, 6.612, 18.035], [9.2, 4.78, 22.121], [2.186, 3.116, 19.527], [4.979, 4.724, 18.16], [7.621, 10.039, 19.58], [0.137, 1.28, 23.649], [0.987, 10.438, 17.742], [6.396, 1.314, 19.778], [5.391, 1.279, 23.655], [1.065, 1.357, 19.865], [6.404, 4.828, 19.534], [1.283, 10.029, 23.229], [0.136, 4.781, 23.651], [2.537, 6.533, 21.648], [6.111, 2.932, 17.854], [7.23, 3.202, 16.014], [8.856, 4.71, 19.983], [4.857, 1.23, 18.373], [10.313, 10.029, 21.838], [1.302, 8.206, 19.338], [6.215, 10.049, 18.014], [5.061, 10.03, 21.842], [6.537, 6.528, 23.222], [2.578, 1.283, 23.606], [5.39, 8.278, 23.654], [5.056, 8.354, 18.31], [9.2, 1.28, 22.122], [3.606, 1.328, 19.976], [2.535, 3.034, 21.646], [7.788, 6.534, 21.636], [7.68, 6.583, 19.562], [6.248, 6.724, 17.755], [2.578, 8.282, 23.603], [3.95, 8.279, 22.132], [8.905, 8.368, 20.022], [5.319, 0.486, 14.884], [5.39, 4.779, 23.654], [7.829, 8.281, 23.591], [8.656, 2.797, 17.724], [2.116, 10.084, 19.467], [10.146, 1.331, 18.354], [0.136, 8.278, 23.651], [5.061, 3.03, 21.842], [7.638, 7.0, 13.669], [6.537, 10.028, 23.224], [9.201, 8.28, 22.121], [6.423, 8.304, 19.762], [4.171, 1.01, 16.374], [5.772, 9.244, 15.677], [5.062, 6.529, 21.84], [3.948, 4.779, 22.133], [2.535, 10.036, 21.647], [1.196, 4.888, 19.459], [7.944, 3.391, 14.1], [8.433, 8.324, 16.098], [10.101, 4.766, 17.758], [1.059, 6.296, 16.573], [7.238, 1.049, 15.677], [10.234, 8.39, 17.625], [4.001, 6.642, 13.195], [0.903, 2.834, 17.772], [4.52, 4.131, 14.965], [5.483, 2.621, 14.795], [5.693, 4.784, 16.174], [2.825, 4.382, 15.677], [8.778, 10.304, 17.879], [2.343, 2.194, 16.265], [7.741, 6.675, 16.477], [9.153, 5.454, 13.717], [7.448, 9.832, 16.421], [3.731, 4.836, 19.931]]}, "structure_after_r2SCAN": {"cell_angstrom": [10.5, 10.5, 29.0], "elements": "O O O O O O Si O Si Si Si O O O O O Si Si Si O O O O O O Si Si Si O O O Si O O O O Si O O O O Si O O O O Si Si O O Si Si O O Si O O O O O Si Si Si Si O O O Si O O O Si O O Hf O O Hf O Hf O O O Hf O Hf O O O O Hf O Hf Hf Hf Hf O O O O O O Hf O O O Hf O Hf O O O O Hf O O Hf Hf O O O Hf O O Hf O Hf O O O Hf Hf O O O Hf Hf O O O O Hf O O O O Ca O O Ca Ga O Ga O O O O Ca Ga Ca Ga O", "tags": "101110011011010001010010011000100001011110010000100011110011111001010101211122122221221112212111211211222111121122221212211221122111221221112221111111111111111111", "positions_angstrom": [[7.936, 2.747, 9.791], [5.072, 6.774, 6.643], [5.116, 6.718, 10.131], [8.215, 4.21, 11.76], [3.014, 6.258, 11.349], [7.881, 7.636, 6.306], [1.552, 8.604, 6.648], [7.393, 7.569, 11.066], [3.963, 5.64, 10.012], [4.148, 9.952, 6.481], [8.238, 10.452, 11.8], [3.239, 6.792, 14.753], [2.979, 3.093, 6.55], [3.37, 2.495, 12.315], [3.766, 5.393, 8.373], [9.77, 1.144, 8.738], [4.413, 2.364, 6.782], [6.864, 7.904, 12.625], [8.202, 1.289, 9.142], [4.323, 4.172, 10.545], [1.189, 4.68, 8.132], [5.832, 3.13, 6.474], [1.724, 0.399, 12.229], [2.469, 7.542, 7.513], [9.342, 5.638, 5.585], [1.376, 6.715, 11.568], [3.288, 0.862, 12.056], [9.357, 4.074, 6.032], [6.7, 7.83, 8.497], [0.802, 9.751, 7.512], [1.013, 6.674, 9.982], [0.252, 5.694, 8.993], [4.373, 0.968, 5.934], [9.897, 6.681, 7.993], [2.63, 5.498, 6.05], [7.274, 5.392, 9.548], [3.447, 0.871, 8.935], [8.224, 1.475, 12.321], [0.732, 9.806, 10.028], [6.019, 2.837, 12.034], [1.415, 8.286, 12.024], [7.42, 2.819, 6.754], [1.883, 1.278, 8.752], [4.53, 4.76, 13.12], [0.444, 3.66, 5.944], [4.423, 2.023, 8.37], [1.805, 4.212, 6.675], [0.62, 0.262, 8.751], [7.204, 9.546, 12.65], [3.784, 10.035, 8.073], [9.432, 7.019, 6.452], [6.34, 7.835, 6.92], [4.204, 0.192, 13.164], [9.807, 4.709, 9.83], [6.683, 6.889, 9.811], [0.592, 5.815, 12.564], [8.34, 2.939, 5.346], [7.462, 1.465, 7.687], [5.248, 7.795, 12.674], [3.742, 0.604, 10.507], [4.57, 3.529, 12.004], [8.3, 4.283, 10.129], [2.608, 5.97, 16.024], [3.541, 6.37, 7.098], [8.438, 3.956, 7.43], [7.849, 0.102, 10.187], [2.795, 9.296, 5.776], [7.559, 2.917, 12.559], [5.598, 9.187, 6.356], [9.735, 9.888, 12.092], [0.24, 7.899, 5.909], [0.776, 9.719, 11.631], [7.849, 2.971, 21.509], [3.671, 2.989, 17.928], [2.411, 6.462, 19.437], [3.787, 9.847, 18.193], [7.848, 9.972, 21.51], [4.01, 1.218, 22.006], [8.419, 4.951, 15.909], [1.345, 6.467, 23.101], [7.892, 1.22, 23.466], [10.377, 6.469, 21.708], [10.376, 2.968, 21.71], [7.622, 2.992, 19.394], [2.64, 4.717, 23.478], [1.345, 2.967, 23.102], [3.937, 7.863, 19.798], [3.536, 6.243, 17.454], [8.996, 1.268, 19.871], [7.892, 4.719, 23.464], [6.6, 2.966, 23.096], [8.972, 6.573, 17.916], [9.262, 4.718, 21.994], [2.249, 3.056, 19.41], [5.035, 4.657, 18.07], [7.705, 9.964, 19.453], [0.199, 1.217, 23.522], [1.081, 10.392, 17.615], [6.468, 1.237, 19.661], [5.453, 1.216, 23.527], [1.126, 1.295, 19.748], [6.474, 4.77, 19.417], [1.346, 9.966, 23.102], [0.198, 4.718, 23.524], [2.599, 6.471, 21.52], [6.167, 2.873, 17.758], [7.286, 3.144, 15.945], [8.927, 4.64, 19.843], [4.933, 1.158, 18.271], [10.375, 9.967, 21.711], [1.374, 8.151, 19.202], [6.295, 9.978, 17.886], [5.123, 9.967, 21.714], [6.599, 6.466, 23.095], [2.64, 1.22, 23.479], [5.452, 8.216, 23.527], [5.13, 8.286, 18.207], [9.262, 1.218, 21.994], [3.667, 1.27, 19.849], [2.597, 2.972, 21.519], [7.85, 6.471, 21.509], [7.755, 6.523, 19.44], [6.316, 6.663, 17.638], [2.64, 8.22, 23.476], [4.012, 8.217, 22.005], [8.978, 8.31, 19.892], [5.377, 0.422, 14.803], [5.452, 4.717, 23.527], [7.892, 8.219, 23.464], [8.714, 2.73, 17.594], [2.19, 10.026, 19.347], [10.224, 1.268, 18.232], [0.198, 8.216, 23.524], [5.123, 2.967, 21.714], [7.609, 6.931, 13.618], [6.599, 9.966, 23.096], [9.263, 8.217, 21.994], [6.493, 8.243, 19.648], [4.231, 0.932, 16.274], [5.864, 9.17, 15.528], [5.124, 6.466, 21.713], [4.01, 4.717, 22.006], [2.597, 9.973, 21.52], [1.272, 4.833, 19.333], [7.978, 3.353, 14.027], [8.509, 8.258, 15.955], [10.165, 4.714, 17.67], [1.111, 6.271, 16.475], [7.295, 1.0, 15.569], [10.345, 8.322, 17.456], [4.042, 6.617, 13.153], [0.963, 2.78, 17.649], [4.575, 4.085, 14.885], [5.51, 2.564, 14.687], [5.757, 4.728, 16.078], [2.88, 4.365, 15.579], [8.863, 10.238, 17.737], [2.412, 2.141, 16.164], [7.798, 6.629, 16.379], [9.172, 5.42, 13.683], [7.531, 9.768, 16.292], [3.797, 4.772, 19.806]]}, "run_times": ["melt and quench of 2 cells with the learned potential PET-MAD, 64 runs (162 atoms): 1,924 to 5,153 s each on 4 vCPUs (AMD EPYC, Intel Xeon).", "r²SCAN relaxation, 127 runs (162 atoms): 104 to 951 s each on 16 vCPUs (AMD EPYC, Intel Xeon).", "HSE06 single point, 4 runs (162 atoms): 453 to 1,264 s each on 16 vCPUs (AMD EPYC, Intel Xeon)."]}